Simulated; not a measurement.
{"formula": "Pb4O2(SO4)(OH)2", "space_group": "P-1", "property": "Bader charges", "method": {"name": "r²SCAN+rVV10, with Bader's analysis of the density", "program": "our DFT code", "known_error": "In our tests on over 100 crystals, our DFT code's and VASP's mean charges of an element differed by 0.01 e in the median, and by about 0.3 e at most, in perchlorates, where our DFT code's match a calculation with all the electrons."}, "notes": ["Sites are numbered by element in the order of the structure's list, and are given only where an element's atoms differ by 0.05 e or more.", "A Bader charge is not an oxidation state: in a salt it's usually smaller, and in an alloy it also counts how the atoms share the space.", "Our own script averages the atoms' charges, and gives any maximum of the density on a bond between two like atoms of a non-metal or metalloid to those atoms.", "The values leave out spin–orbit coupling.", "The remaining notes are on the crystal's structure and ground state.", "The gap in r²SCAN+rVV10 is typically 20 to 30% too narrow, by our tests."], "structure": {"cell": {"a": 6.315, "b": 7.399, "c": 10.263, "alpha": 74.94, "beta": 79.34, "gamma": 87.71}, "sites": [["Pb", "2i", 0.1775, 0.0034, 0.1804], ["Pb", "2i", 0.2305, 0.4896, 0.1768], ["Pb", "2i", 0.2297, 0.6136, 0.5327], ["Pb", "2i", 0.2476, 0.117, 0.5059], ["H", "2i", 0.1339, 0.7127, 0.8367], ["H", "2i", 0.4585, 0.8387, 0.788], ["S", "2i", 0.2956, 0.2329, 0.8258], ["O", "2i", 0.041, 0.7446, 0.7692], ["O", "2i", 0.113, 0.8986, 0.414], ["O", "2i", 0.125, 0.3051, 0.7414], ["O", "2i", 0.1399, 0.4171, 0.407], ["O", "2i", 0.2639, 0.3135, 0.9453], ["O", "2i", 0.2785, 0.0262, 0.8693], ["O", "2i", 0.3998, 0.2025, 0.2475], ["O", "2i", 0.4901, 0.7092, 0.2617]], "relaxed_in": "r²SCAN+rVV10", "starting_structure": "a calculated one from the Materials Project"}, "values": {"mean_charges_e": {"Pb": 1.37, "H": 0.57, "S": 4.03, "O": -1.33}, "charges_of_unlike_sites_e": {"Pb1": 1.42, "Pb2": 1.41, "Pb3": 1.35, "Pb4": 1.31, "O1": -1.22, "O2": -1.23, "O3": -1.43, "O4": -1.21, "O5": -1.44, "O6": -1.44, "O7": -1.26, "O8": -1.44}, "mean_basin_volumes_Å3": {"Pb": 24.1, "H": 3.1, "S": 3.6, "O": 15.2}}, "ground_state": {"method": "r²SCAN+rVV10", "program": "our DFT code", "energy_above_hull_meV_per_atom": 0, "magnetic_order": "none"}, "run_times": {"this_property": ["Our DFT code, r²SCAN+rVV10 single point with Bader charges (30 atoms, 96 k-points): 38 s on 16 vCPUs (AMD EPYC)."]}}